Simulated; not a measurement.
{"formula": "La3AgSiTe7", "space_group": "P6_3", "property": "relaxed structure and formation energy", "method": {"name": "r²SCAN+rVV10", "program": "dft"}, "notes": ["A learned potential took the relaxation's first steps, and DFT finished it. No distortion of lower symmetry was looked for, except any that an order of spins or orbitals brings, so the crystal may be unstable against one.", "The values with spin–orbit coupling rest on a further run, with no atom moved. All the others leave it out.", "The hull is built from a list of measured and predicted phases of these elements, in the same method. Most of those were relaxed by a learned potential and then loosely by DFT, which in a few left the potential's cell as it was.", "In our tests the cohesive energies of 22 transition metals missed by 0.4 eV per atom on average, and a compound carries its elements' errors in proportion.", "A label such as Te1 counts that element's sites, in the structure's order.", "Our list of phases has no other structure of this formula, so none was compared.", "r²SCAN+rVV10 puts Cu's and Ag's filled d levels too high, so such a compound's gap is typically 0.6 to 1.1 eV too narrow, and can close.", "With spin–orbit coupling a gap in r²SCAN+rVV10 is usually too narrow, so it needn't be nearer the real one than the gap without."], "caution": "Some of these results are doubtful; see the notes after them.", "structure": {"cell": {"a": 11.551, "c": 6.553}, "sites": [["Ag", "2a", 0, 0, 0], ["La", "6c", 0.1283, 0.3562, 0.0327], ["Si", "2b", "1/3", "2/3", 0.6221], ["Te", "2b", "1/3", "2/3", 0.2425], ["Te", "6c", 0.0962, 0.2672, 0.5195], ["Te", "6c", 0.1027, 0.5823, 0.7731]], "relaxed_in": "r²SCAN+rVV10", "before_relaxation": {"source": "a guess, made by putting other elements into another crystal's structure, and relaxing or resizing it with learned potentials", "space_group": "P6_3", "cell": {"a": 11.669, "c": 6.573}, "sites": [["Ag", "2a", 0, 0, 0], ["La", "6c", 0.1225, 0.3558, 0.0348], ["Si", "2b", "1/3", "2/3", 0.6227], ["Te", "2b", "1/3", "2/3", 0.2447], ["Te", "6c", 0.0911, 0.2652, 0.5262], ["Te", "6c", 0.1064, 0.5871, 0.7771]]}}, "values": {"formation_energy_eV_per_atom": -1.256, "energy_above_hull_meV_per_atom": 0, "cohesive_energy_eV_per_atom": 4.44, "band_gap_eV": 1.27, "gap_is_direct": false, "least_direct_gap_eV": 1.34, "density_g_per_cm3": 6.34, "volume_Å3_per_atom": 31.55, "magnetic_order": "none", "formation_energy_with_spin_orbit_eV_per_atom": -1.248, "band_gap_with_spin_orbit_eV": 1.04, "least_direct_gap_with_spin_orbit_eV": 1.13, "dimensions_of_bonding": 3, "is_polar": true, "nearest_neighbours_Å": {"Si–Te": 2.49, "Ag–Te": 2.71, "La–Te": 3.25}, "neighbours": {"Ag": "3 Te at 2.71 Å, 2 Ag at 3.28 Å and 3 La at 3.62 Å [AgTe₃ trigonal plane]", "La": "8 Te at 3.25 to 3.48 Å and 1 Ag at 3.62 Å", "Si": "4 Te (1 at 2.49 and 3 at 2.54 Å) [SiTe₄ tetrahedron, angles 106 to 113°]", "Te1": "1 Si at 2.49 Å and 3 La at 3.44 Å", "Te2": "1 Ag at 2.71 Å and 4 La at 3.25 to 3.48 Å", "Te3": "1 Si at 2.54 Å and 3 La (1 at 3.25, 1 at 3.36 and 1 at 3.46 Å)"}, "lowest_mixture_of_other_formulas": [{"formula": "LaTe2", "space_group": "P4bm", "share_of_atoms": 0.75, "formation_energy_eV_per_atom": -1.642, "structure_is_from": "the Materials Project"}, {"formula": "Ag2Te", "space_group": "P2_1/c", "share_of_atoms": 0.125, "formation_energy_eV_per_atom": -0.081, "structure_is_from": "the Materials Project"}, {"formula": "Si2Te3", "space_group": "P1", "share_of_atoms": 0.069, "formation_energy_eV_per_atom": -0.097, "structure_is_from": "our own calculations"}, {"formula": "Si", "share_of_atoms": 0.056}], "energy_above_that_mixture_meV_per_atom": -8}, "notes_on_the_results": {"notes": ["Through its 3 Te, Ag shares edges with 3 La, and corners with 6 La. Through its 8 Te, La shares faces with 2 La, edges with 1 Ag, 4 La and 1 Si, and corners with 2 Ag, 6 La and 2 Si. Through its 4 Te, Si shares edges with 3 La, and corners with 6 La.", "The formation energy is relative to fcc Ag, double hcp La, diamond Si and trigonal Te.", "The relaxed crystal is itself among the listed phases, one built by analogy with a form of La₃AgSiSe₇.", "No moments survive from a start with parallel spins.", "The band gap is indirect, from a point near k = (0, 0, 0.1) to a point near k = (0, 0, 0.36). At their nearest, the two edges' k-points lie 0.25 Å⁻¹ apart. The least direct gap lies at a point near k = (0, 0, 0.31). Here k is in the reciprocal axes of the conventional cell.", "Its band edges weren't searched for again with spin–orbit coupling, so its gap with that may be too wide."], "on_the_method": {"known_error": "On compounds with a large volume per atom in our tests, it missed measured formation enthalpies by 0.06 eV per atom and volumes by 1.7% on average. Its competing phases and elements may have used any of our builds. Put on one zero, their energies agreed within 0.13 meV per atom in nine of ten, but about one magnetic run in fifty ended in another state."}}, "run_times": {"relaxation_and_ground_state": ["The learned potential PET-MAD, first guess at the structure, which DFT may not use (24 atoms): 14 s on 4 vCPUs (AMD EPYC).", "r²SCAN+rVV10 single point, 2 runs (24 atoms): 16 s (16 k-points, spin-polarised) and 17 s (96 k-points) on 16 vCPUs (AMD EPYC).", "r²SCAN+rVV10 single point (24 atoms, 12 k-points): 32 s on 4 vCPUs (Intel Xeon).", "r²SCAN+rVV10 relaxation (24 atoms, 16 k-points, 6 steps): 15 s on 16 vCPUs (AMD EPYC).", "r²SCAN+rVV10 single point with band energies, 3 runs (24 atoms, 16 k-points): from 10 s (bands at 6 k-points) to 35 s (bands at 38 k-points) on 16 vCPUs (AMD EPYC), summing to 68 s.", "r²SCAN+rVV10+SOC single point with band energies (24 atoms, 12 k-points, bands at 12 k-points): 59 s on 16 vCPUs (AMD EPYC).", "Together these used 50 vCPU-minutes."]}}